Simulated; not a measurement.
{"formula": "YB5O9", "space_group": "P2_1/c", "property": "relaxed structure and formation energy", "method": {"name": "r²SCAN", "program": "dft", "known_error": "On oxides and halides in our tests, it missed measured formation enthalpies by 0.07 eV per atom and volumes by 1% on average. Its competing phases and elements may have used any of our builds. Put on one zero, their energies agreed within 0.13 meV per atom in nine of ten, but about one magnetic run in fifty ended in another state."}, "notes": ["A learned potential took the relaxation's first steps, and DFT finished it. No distortion of lower symmetry was looked for, except any that an order of spins or orbitals brings, so the crystal may be unstable against one.", "The hull is built from a list of measured and predicted phases of these elements, in the same method. Most of those were relaxed by a learned potential and then loosely by DFT, which in a few left the potential's cell as it was.", "In our tests the cohesive energies of 22 transition metals missed by 0.4 eV per atom on average, and a compound carries its elements' errors in proportion.", "A label such as B1 counts that element's sites, in the structure's order.", "The formation energy is relative to hcp Y (ferromagnetic in r²SCAN, unlike the real metal; the moments lower that metal by about 40 meV per Y atom), α-rhombohedral B and O₂ molecules.", "Our list of phases has no other structure of this formula, so none was compared.", "The relaxed crystal is itself among the listed phases, one from the Materials Project.", "The gap in r²SCAN is typically 20 to 30% too narrow, by our tests."], "structure": {"cell": {"a": 6.317, "b": 11.37, "c": 8.007, "beta": 105.42}, "sites": [["Y", "4e", 0.2533, 0.1798, 0.1395], ["B", "4e", 0.0004, 0.5959, 0.7212], ["B", "4e", 0.2128, 0.0583, 0.4489], ["B", "4e", 0.2651, 0.7481, 0.3291], ["B", "4e", 0.2985, 0.6251, 0.5872], ["B", "4e", 0.3695, 0.0291, 0.7554], ["O", "4e", 0.0642, 0.6151, 0.5613], ["O", "4e", 0.0726, 0.6996, 0.8366], ["O", "4e", 0.0849, 0.0161, 0.2951], ["O", "4e", 0.2404, 0.0978, 0.8286], ["O", "4e", 0.2669, 0.1737, 0.4466], ["O", "4e", 0.2912, 0.5142, 0.0902], ["O", "4e", 0.3556, 0.6554, 0.4297], ["O", "4e", 0.3863, 0.7179, 0.7193], ["O", "4e", 0.4123, 0.5143, 0.6591]], "relaxed_in": "r²SCAN", "before_relaxation": {"source": "a calculated one from the Materials Project", "space_group": "P2_1/c", "cell": {"a": 6.385, "b": 11.489, "c": 8.144, "beta": 105.66}, "sites": [["Y", "4e", 0.2477, 0.1762, 0.1367], ["B", "4e", 0.0118, 0.5975, 0.72], ["B", "4e", 0.2099, 0.0584, 0.451], ["B", "4e", 0.2741, 0.7474, 0.3283], ["B", "4e", 0.3094, 0.6274, 0.5883], ["B", "4e", 0.3581, 0.0307, 0.7571], ["O", "4e", 0.0752, 0.6161, 0.5612], ["O", "4e", 0.0807, 0.7015, 0.8326], ["O", "4e", 0.0991, 0.0137, 0.2945], ["O", "4e", 0.2288, 0.0963, 0.8324], ["O", "4e", 0.259, 0.1741, 0.4497], ["O", "4e", 0.2773, 0.5126, 0.0936], ["O", "4e", 0.3668, 0.6575, 0.4325], ["O", "4e", 0.3951, 0.7207, 0.7188], ["O", "4e", 0.4231, 0.5176, 0.6605]]}}, "values": {"formation_energy_eV_per_atom": -2.83, "energy_above_hull_meV_per_atom": 0, "cohesive_energy_eV_per_atom": 6.87, "band_gap_eV": 6.14, "gap_is_direct": false, "least_direct_gap_eV": 6.17, "density_g_per_cm3": 3.44, "volume_Å3_per_atom": 9.24, "magnetic_order": "none", "dimensions_of_bonding": 3, "is_polar": false, "nearest_neighbours_Å": {"B–O": 1.36, "Y–O": 2.29}, "neighbours": {"Y": "9 O at 2.29 to 2.69 Å [1 more O at 2.96 Å]", "B1 and B4": "4 O at 1.44 to 1.49 Å", "B2, B3 and B5": "3 O at 1.36 to 1.38 Å", "O1, O2, O8 and O9": "2 B at 1.37 to 1.49 Å (113 to 119° apart) and 1 Y at 2.33 to 2.54 Å", "O3, O4 and O7": "2 B at 1.36 to 1.47 Å (123 to 138° apart) and 1 Y at 2.62 to 2.69 Å", "O5": "1 B at 1.36 Å and 2 Y at 2.29 and 2.44 Å", "O6": "2 B at 1.37 and 1.38 Å (122° apart)"}, "shortest_distances_of_other_pairs_Å": {"Y–B": 2.91}, "lowest_mixture_of_other_formulas": [{"formula": "YB3O6", "space_group": "Pbcn", "share_of_atoms": 0.667, "formation_energy_eV_per_atom": -2.968, "structure_is_by_analogy": true}, {"formula": "B2O3", "space_group": "P3_121", "share_of_atoms": 0.333, "formation_energy_eV_per_atom": -2.544, "structure_is_from": "the Materials Project"}], "energy_above_that_mixture_meV_per_atom": -4}, "notes_on_the_results": {"notes": ["Through its 9 O, Y shares edges with 3 B, and corners with 2 Y and 10 B. Through its 3 to 4 O, each B shares an edge with 0 to 1 Y, and corners with 1 to 4 Y and 2 to 4 B (B–O–B 113 to 138°).", "No moments survive from a start with parallel spins.", "The band gap is indirect, from a point near k = (0.41, 0, 0.29) to the zone-boundary point k = (0.5, 0, 0). At their nearest, the two edges' k-points lie 0.23 Å⁻¹ apart. The least direct gap lies at a point near k = (0.51, 0, −0.11). Here k is in the reciprocal axes of the conventional cell."]}, "run_times": {"relaxation_and_ground_state": ["The learned potential PET-MAD, first guess at the structure, which DFT may not use (60 atoms): 40 s on 4 vCPUs (AMD EPYC).", "r²SCAN single point, 2 runs (60 atoms): 10 s (20 k-points, spin-polarised) and 20 s (90 k-points) on 16 vCPUs (AMD EPYC).", "r²SCAN relaxation (60 atoms, 20 k-points, 6 steps): 18 s on 16 vCPUs (AMD EPYC).", "r²SCAN single point with band energies, 3 runs (60 atoms, 20 k-points): from 14 s (bands at 26 k-points) to 34 s (bands at 70 k-points) on 16 vCPUs (AMD EPYC), summing to 75 s.", "Together these used 35 vCPU-minutes."]}}